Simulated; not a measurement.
{"step": "Ru(EtCp)2* → Ru(EtCp)* + (EtCp)*", "covered_by": "CO*, 6 in the cell, or 3.8 a nm²", "abbreviations": {"EtCp": "ethylcyclopentadienyl, C7H9"}, "face": "Ru(0001)", "about": "Part of a network of reactions for the thermal atomic layer deposition of Ru on itself. The slab was cut from the crystal at rev-vdW-DF2's lattice (a = 2.711, c = 4.276 Å), and is 6.4 Å thick, with its lowest 50% of atoms held. In rev-vdW-DF2's tests of this slab with Cl, CO and an adatom, a finer k-mesh than the energies' moved an energy of adsorption by up to 0.01 eV (0.5%), a wider cell (where the site was the same) by 0.01 eV (0.6%), and more held layers by 0.07 eV (3.3%), where the percentages are of those energies' mean size.", "method": "Plane-wave PAW DFT in our DFT code. rev-vdW-DF2 made the structures and vibrations, from starts that learned potentials proposed, and r²SCAN+rVV10, optB88-vdW and RPBE are single points on those structures. optB88-vdW is close kin to rev-vdW-DF2, so their agreement shows little. RPBE has no dispersion, so it binds large fragments too weakly, to the slab and to each other. A star marks what is adsorbed. Energies are electronic, with no zero-point energy unless they say so. PET-MAD ran with D3 dispersion. The slab is Ru100, with its lowest 50 atoms held, in a cell of 1.59 nm² by 27.5 Å, with a dipole correction. Its k-mesh is 2×2 shifted for structures and 3×3 shifted for energies, which are extrapolated from a Gaussian smearing of 0.2 eV. Each energy had a search for lower electronic states. rev-vdW-DF2's also tested for a magnet, and the other methods have spin only where it found one. In a bond or a structure the slab's atoms are marked (s) and the layer's (l), and z is from the slab's highest atom under the layer alone. Atoms count as bonded within 1.22 times the sum of their covalent radii plus 0.1 Å, and hollows of different stacking aren't told apart. Wavenumbers are with the slab held still, so by the reduced mass the stretch of a bond to one of its atoms is too low, by up to about half where that atom is much the lighter. The layer is held still too, so the stretch of a heavy atom's bond to one of its light atoms can be several times too low. The layer's copies are spectators, and whatever the equation names is added to them. Every structure has that same count, which stay whole on the slab but are arranged anew, and its energy is taken against the layer alone, as its own search arranged it, which needn't be the lowest way. What is added can squeeze the spectators into the rest of a small cell, which can cost more than on a wide face at this coverage. Only a metal atom that is added, bare or in a complex, may bond to spectators, and not if one of its ligands is their like. Any other bond to one counts as another species, and so as another step. Whether such a layer would form, or last at a process's temperature, isn't tested here. Each reactant and product is at its lowest found, in a cell of its own with the whole layer. But Ru(EtCp)2* was sought by landing the free molecule, so a lower form may lie behind a barrier. A path may pass through such a form, and the values still count from the given one.", "the_layer_alone_in_rev-vdW-DF2": {"copies_by_their_bonds": {"C to 1 Ru": 6}}, "search": "The learned potential PET-MAD began 32 scans, tried tops in 112 further arrangements of the spectators, and refined the lowest. DFT tried 2 of its lowest paths, and a lower one may exist. Moves between sites, of the spectators too, are taken to be faster than the step.", "known_errors": ["Against 15 barriers of small molecules on Ru, Rh, Ir and NiAl, derived from measurements (three are those of functionals that match molecular beams, one of them RPBE), the mean absolute error was 0.41 eV (46% of the mean size) in rev-vdW-DF2, 0.50 (55%) in r²SCAN+rVV10, 0.35 (39%) in optB88-vdW and 0.16 (18%) in RPBE. On average rev-vdW-DF2 put the 7 from the gas 0.56 eV (77%) too low, the 5 splittings on the surface 0.29 eV (31%) too low and the 3 recombinations 0.28 eV (22%) too high. In rev-vdW-DF2, 29 differences between them of over 0.2 eV (0.87 on average) were 58% off, and 86% had the right sign. So rev-vdW-DF2 missed our pass mark (0.2 eV and 25%, with differences under 50% off and 85% right in sign). RPBE met it. Trends between faces are barely tested. No measured case had a halogen, a precursor or a large ligand, or was on Mo or a silicide.", "In all 26 whole reactions that were checked against tabulated enthalpies (of metal halides, carbonyls and RuO₄), all four methods put the way from the gaseous precursor to the film too far uphill, by a mean 1.6 to 1.9 eV a molecule (47% to 57% of the mean size). Their spread doesn't show this error, and how it's shared among the steps is unknown.", "That check is of clean faces. Among spectators only two values were checked, water's binding among O on Ru and CO's barrier to burning among O on Rh (with 0.44 of a layer, against the measured 0.5), and the mean absolute error was 0.18 eV (20% of the mean size) in rev-vdW-DF2, 0.33 (37%) in r²SCAN+rVV10, 0.18 (21%) in optB88-vdW and 0.27 (30%) in RPBE. These are too few for a pass.", "A lower arrangement may exist. A fragment that is no step's reactant has seldom had such a start.", "Of 161 random states and tops on covered faces, a search twice as long from another seed found one lower by over 0.1 eV for 29 (18%), by 1.12 eV at most, and only a higher one for 25. It found one for 1 of the 2 that had none.", "In 14 random cases with no spin in the narrower cells, VASP's r²SCAN+rVV10 gave the saddles' heights over their two ends within 0.008 eV of this program's on average (1.0% of their mean size), and 0.04 eV at worst."], "outcome": "The top is a saddle that was converged on DFT's forces, with a negative curvature along its mode. DFT relaxations from its two sides gave the structures before and after it. Those could stop at 0.05 eV/Å, so either may be a shelf and no true minimum. The saddle's mode hardly changes the reacting Ru–C distance, so it's mainly another motion, such as a turn, a slide or an approach to the slab.", "top_above_the_reactants_eV": {"covered": {"rev-vdW-DF2": 1.27, "r²SCAN+rVV10": 1.23, "optB88-vdW": 1.27, "RPBE": 1.6, "range": "0.37 eV, 28% of their mean size (0.04 eV without RPBE)"}, "clean": {"rev-vdW-DF2": 1.25, "r²SCAN+rVV10": 1.25, "optB88-vdW": 1.31, "RPBE": 1.61}}, "top_above_the_free_molecule_eV": {"covered": {"rev-vdW-DF2": -0.51, "r²SCAN+rVV10": -0.89, "optB88-vdW": -0.55, "RPBE": 2.18, "range": "3.07 eV, 297% of their mean size (0.38 eV without RPBE)", "signs": "differ, but only by RPBE's"}, "clean": {"rev-vdW-DF2": -0.2, "r²SCAN+rVV10": -0.58, "optB88-vdW": -0.15, "RPBE": 2.18}}, "rise_of_the_top_from_the_clean_face_eV": {"rev-vdW-DF2": -0.31, "r²SCAN+rVV10": -0.31, "optB88-vdW": -0.4, "RPBE": -0.01, "range": "0.39 eV, 151% of their mean size (0.09 eV without RPBE)", "signs": "too near zero to tell"}, "rates": {"about": "By transition-state theory, at kT/h over the highest in free energy of the top and the two sides, with no tunnelling, diffusion or count of equivalent paths. Where two fragments meet, a constant is per site, and is to be multiplied by both coverages. The adsorbate's atoms vibrate harmonically on a rigid slab, with imaginary modes and those under 50 cm⁻¹ raised to that, which understates the entropy of what is loosely bound. They leave out the layer's own vibrations and the entropy of its arrangements. The products apart have no energy here, so no rise to them is counted.", "°C": [200, 300, 400], "forward": {"rev-vdW-DF2_zero_point_change_to_the_top_eV": -0.08, "rev-vdW-DF2_prefactor_over_the_top_at_300_°C_per_s": "2.5e+12", "log10_rate_constant_per_s": {"rev-vdW-DF2": [-0.3, 1.9, 3.5], "r²SCAN+rVV10": [0.2, 2.3, 3.9], "optB88-vdW": [-0.3, 2.0, 3.5], "RPBE": [-3.8, -1.0, 1.0], "range": [4.0, 3.3, 2.9], "range_without_RPBE": [0.5, 0.4, 0.4]}}, "from_the_gas": {"about": "Of an ideal gas that is trapped at every collision, and then either leaves or takes this step, on 15 sites a nm². It assumes a free way to where the path begins, which may be a ready hole in the layer, so the real chance may be orders of magnitude lower.", "collisions_per_site_and_s_at_10_Pa": [4800.0, 4300.0, 4000.0], "log10_chance_per_collision_if_the_way_in_is_free": {"rev-vdW-DF2": [-0.1, -0.6, -1.2], "r²SCAN+rVV10": [0.0, 0.0, 0.0], "optB88-vdW": [-0.1, -0.4, -1.0], "RPBE": [-28.1, -24.1, -21.3], "range": [28.1, 24.1, 21.3], "range_without_RPBE": [0.1, 0.6, 1.2]}}}, "in_rev-vdW-DF2": {"apart": {"Ru(EtCp)2*": "C to 1 Ru (×3)"}, "along_the_path": {"before": {"eV_against_the_top_on_the_structures_mesh": -1.24, "parting_Ru1–C14_Å": 2.21, "bonded": "C to 1 Ru (×2)"}, "top": {"eV_against_the_top_on_the_structures_mesh": 0.0, "parting_Ru1–C14_Å": 2.19, "bonded": "C to 1 Ru (×5)"}, "after": {"eV_against_the_top_on_the_structures_mesh": -2.65, "parting_Ru1–C14_Å": 4.19, "bonded": "Ru to 4 Ru; C to 1 Ru (×4); C to 2 Ru"}}, "at_the_top": {"bonds_to_the_slab_Å": {"C9–Ru(s)": [2.29], "C10–Ru(s)": [2.28], "C12–Ru(s)": [2.22], "C14–Ru(s)": [2.2], "C16–Ru(s)": [2.14]}, "own_bonds_Å": {"C2–C6": 1.52, "C6–C9": 1.51, "C9–C10": 1.44, "C10–C12": 1.48, "Ru1–C14": 2.19, "C12–C14": 1.46, "C14–H15": 1.14, "Ru1–C16": 2.32, "C9–C16": 1.49, "C14–C16": 1.5, "C18–C22": 1.53, "Ru1–C25": 2.12, "C22–C25": 1.5, "Ru1–C26": 2.13, "C25–C26": 1.45, "Ru1–C28": 2.13, "C26–C28": 1.43, "Ru1–C30": 2.13, "C28–C30": 1.44, "Ru1–C32": 2.13, "C25–C32": 1.44, "C30–C32": 1.43}, "bader_charge_e": 0.11, "bader_charges_e": {"Ru1": 0.58, "C2": 0.02, "C6": 0.05, "C9": -0.09, "C10": -0.12, "C12": -0.12, "C14": -0.29, "C16": -0.25, "C18": 0.03, "C22": 0.07, "C25": -0.07, "C26": -0.09, "C28": -0.07, "C30": -0.07, "C32": -0.09}, "work_function_eV": {"the_layer_alone": 5.92, "with_it": 4.29}, "wavenumbers_cm-1": "56i 25 46 48 64 79 87 95 110 114 145 160 171 215 224 261 264 306 339 363 411 426 442 461 473 545 559 581 586 619 625 661 706 737 754 763 793 806 822 825 837 856 862 884 896 925 956 960 966 1011 1021 1022 1033 1037 1038 1040 1052 1097 1173 1191 1215 1216 1234 1245 1247 1267 1299 1314 1346 1352 1356 1365 1366 1383 1396 1407 1420 1435 1437 1448 1453 2561 2663 2740 2803 2876 2909 2954 2959 2984 3017 3024 3040 3085 3125 3132 3135 3145 3153", "to_the_nearest_spectators_Å": ["H11–C(l) 2.49", "H15–C(l) 2.55", "H17–C(l) 2.56"], "structure_Å": "Ru1 0.00 0.00 3.83; C2 -3.85 -3.27 3.19; H3 -4.34 -2.49 3.78; H4 -3.88 -4.21 3.75; H5 -4.47 -3.42 2.28; C6 -2.42 -2.90 2.83; H7 -1.81 -2.85 3.76; H8 -1.94 -3.73 2.25; C9 -2.23 -1.59 2.11; C10 -3.14 -0.48 2.12; H11 -4.13 -0.52 2.57; C12 -2.39 0.79 2.06; H13 -2.74 1.71 2.54; C14 -0.98 0.43 1.92; H15 -0.12 1.15 2.16; C16 -0.85 -1.05 1.94; H17 0.02 -1.55 2.48; C18 -2.90 0.14 5.99; H19 -3.82 -0.24 6.45; H20 -2.82 1.20 6.24; H21 -3.01 0.05 4.89; C22 -1.69 -0.66 6.48; H23 -1.83 -1.73 6.26; H24 -1.61 -0.58 7.58; C25 -0.38 -0.22 5.90; C26 0.05 1.14 5.63; H27 -0.55 2.04 5.78; C28 1.36 1.09 5.06; H29 1.93 1.94 4.70; C30 1.76 -0.29 4.98; H31 2.70 -0.65 4.56; C32 0.70 -1.09 5.52; H33 0.69 -2.18 5.57; Ru(s) -3.10 -1.33 0.01; Ru(s) -1.75 1.03 -0.05; Ru(s) -0.40 -1.34 -0.14; C(l) -6.38 -1.25 1.78; C(l) -0.33 3.67 1.86; C(l) 1.07 -3.80 1.87"}}, "notes": ["On the clean face, the saddle's mode hardly changes the reacting Ru–C distance, so it's mainly another motion, such as a turn, a slide or an approach to the slab.", "In RPBE the reactant lies above the free molecule at this structure, so barriers and rates from that state mean little there."], "doubts": ["The barrier to getting through the layer from the gas has no estimate here, and may be what limits this step."], "run_times": ["a search for a fragment's layers with the learned potential PET-MAD (162 atoms): 6,387 s on 16 vCPUs (Intel Xeon).", "anneals by molecular dynamics, and relaxations with a learned potential, and not DFT (112 atoms): 91 s on one shared H100.", "relaxations with a learned potential, and not DFT (112 atoms): 1 s on one shared H100.", "rev-vdW-DF2 relaxation of a slab in our DFT code, 4 runs (112 atoms): 231 to 380 s each on 16 vCPUs (AMD EPYC, Intel Xeon).", "rev-vdW-DF2 single point on a slab in our DFT code, with a search for lower electronic states, 4 runs (112 to 145 atoms): 101 to 1,570 s each on 16 vCPUs (AMD EPYC, Intel Xeon).", "a search for a fragment's poses with the learned potential PET-MAD (133 atoms): 593 s on 16 vCPUs (AMD EPYC).", "a search for a step's saddles with the learned potential PET-MAD, 2 runs (133 to 145 atoms): 5,261 to 5,500 s each on 16 vCPUs (AMD EPYC).", "a search for a fragment's poses among spectators with the learned potential PET-MAD (145 atoms): 878 s on 16 vCPUs (Intel Xeon).", "rev-vdW-DF2 search for a saddle and its ends in our DFT code, with the learned potential PET-MAD choosing the steps (145 atoms): 2,721 s on 16 vCPUs (AMD EPYC).", "r²SCAN+rVV10 single point on a slab in our DFT code, with a search for lower electronic states, 2 runs (112 to 145 atoms): 564 to 801 s each on 16 vCPUs (Intel Xeon).", "optB88-vdW single point on a slab in our DFT code, with a search for lower electronic states, 2 runs (112 to 145 atoms): 146 to 188 s each on 16 vCPUs (AMD EPYC, Intel Xeon).", "RPBE single point on a slab in our DFT code, with a search for lower electronic states, 2 runs (112 to 145 atoms): 74 to 119 s each on 16 vCPUs (AMD EPYC).", "rev-vdW-DF2 force constants of an adsorbate by finite differences in our DFT code, 6 runs (145 atoms): 1,268 to 3,179 s each on 16 vCPUs (AMD EPYC, Intel Xeon)."]}